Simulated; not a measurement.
{"formula": "Y4Al4O11", "space_group": "Pm", "property": "large polarons", "method": {"name": "r²SCAN, by Fröhlich's model and Feynman's solution of it, from the band masses, the Born charges and the vibrations at Γ", "program": "dft", "known_error": "In our tests on six simple semiconductors and halides, the electrons' coupling lay within 20% of the value that follows from measurements in five (listed by Devreese, arXiv:cond-mat/0004497) and was half of it in CuCl (whose measured phonon we took from memory), and holes, edges of d or f bands and compounds of Pb, Bi or Po weren't tested."}, "notes": ["Masses are in electron masses, at the polar phonons' energy from each band edge, and α is the Fröhlich coupling. The model leaves out short-range forces, which can trap a carrier whatever its α.", "Here k is in the reciprocal vectors of the cell that is given.", "The remaining notes are on the crystal's structure and ground state.", "The gap in r²SCAN is typically 20 to 30% too narrow, by our tests."], "structure": {"cell": {"a": 5.176, "b": 7.346, "c": 5.321, "beta": 90.16}, "sites": [["Y", "1a", 0, 0, 0], ["Y", "1a", 0.4789, 0, 0.5011], ["Y", "1b", 0.4996, 0.5, 0.6038], ["Y", "1b", 0.9801, 0.5, 0.1088], ["Al", "2c", 0.4905, 0.2509, 0.0527], ["Al", "2c", 0.9896, 0.2525, 0.554], ["O", "1a", 0.571, 0, 0.075], ["O", "1a", 0.9085, 0, 0.5735], ["O", "1b", 0.4084, 0.5, 0.0314], ["O", "2c", 0.1967, 0.2087, 0.2599], ["O", "2c", 0.2845, 0.208, 0.7585], ["O", "2c", 0.6969, 0.2939, 0.3463], ["O", "2c", 0.7841, 0.2918, 0.8473]], "relaxed_in": "r²SCAN", "starting_structure": "a calculated one from the Open Quantum Materials Database"}, "values": {"electron_frohlich_coupling": 3.52, "electron_polaron_binding_meV": 275, "electron_polaron_mass_m_e": 5.6, "hole_frohlich_coupling": 2.43, "hole_polaron_binding_meV": 188, "hole_polaron_mass_m_e": 2.1, "mean_longitudinal_polar_phonon_meV": 74}, "ground_state": {"method": "r²SCAN", "program": "dft", "energy_above_hull_meV_per_atom": 81, "magnetic_order": "none"}, "notes_on_the_results": {"notes": ["ε∞ is 4.65 and ε₀ is 19.3, and 1/ε∞ − 1/ε₀, as a mean over directions, is 0.163. The longitudinal polar modes that screen most lie between 40 and 92 meV.", "Electrons, at the zone-boundary point k = (0.5, 0, −0.5): the conductivity mass is 2.3, and α uses ⟨√m⟩² = 2.4. Summed over the polar modes, α is 3.52, and with a mean phonon of 74 meV the length √(ħ/2mω) is 4.6 Å. The polaron is bound by 275 meV, and its mass is 5.6. With the band's anisotropy, the coupling adds to the polaron's mass, to first order, as α = 4.07 would in a round band. By direction and band, the masses run from about 1.0 to 5.8 or more, so one mass stands for them only roughly. So heavy a carrier, with so short a length, may really be a small polaron, which this model doesn't describe.", "Holes, at the zone-boundary point k = (0.5, 0.5, −0.5): the conductivity mass is 1.2, and α uses ⟨√m⟩² = 1.2. Summed over the polar modes, α is 2.43, and with a mean phonon of 75 meV the length √(ħ/2mω) is 6.6 Å. The polaron is bound by 188 meV, and its mass is 2.1. With the band's anisotropy, the coupling adds to the polaron's mass, to first order, as α = 2.70 would in a round band. By direction and band, the masses run from about 0.67 to 2.9 or more, so one mass stands for them only roughly.", "Each band within 0.12 eV of an edge is calculated out to 0.4 Å⁻¹ from it, and interpolated smoothly between the calculated directions. The conductivity mass is from the carriers' mean squared speed in those bands, by Boltzmann's weights. Their kT is set to two fifths of the phonons' energy, so that a parabolic band's current would be carried at that energy.", "For the coupling and the range of masses, a band is taken as a parabola in each direction, which understates α and the polaron's mass where it flattens further out. Where it doesn't reach the phonons' energy, the parabola is fitted where it comes nearest to that, and is rough. In the coupling, a split-off band counts by its Boltzmann factor at 300 K, or is left out if it's over 0.04 eV away and flat in some direction. A polaron's mass is the conductivity mass times the factor that Feynman's whole solution gives for the ellipsoid that best fits its band."]}, "run_times": {"this_property": ["r²SCAN DFPT Γ-point phonons, permittivity and Born charges with their ground state (19 atoms, 72 k-points, further k-points of its own for the field's response): 36 s on 16 vCPUs (AMD EPYC).", "r²SCAN single point with band energies, 2 runs (19 atoms, 54 k-points, bands at 105 k-points): 8 to 17 s each on 16 vCPUs.", "Together these used 16 vCPU-minutes."]}}